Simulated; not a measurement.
{"formula": "Ba12Pd6Sb", "space_group": "Im-3", "property": "electric field gradients and quadrupole couplings", "method": {"name": "r²SCAN", "program": "our DFT code", "known_error": "These runs use our DFT code's usual PAW data, as the ground state did."}, "notes": ["The gradients are for atoms at rest. Vzz is the tensor's principal value of largest size. A coupling is the size of eQVzz/h, for the isotope's tabulated quadrupole moment Q (Stone, IAEA, INDC(NDS)-0833, 2021).", "Spin–orbit coupling is left out, which can move the gradients at and beside Sb. In our tests it moved some heavy elements' by next to nothing, and Bi's in Bi₂Se₃ by over half.", "The remaining notes are on the crystal's structure and ground state.", "r²SCAN can give a metal moments that are too large, or that the real one lacks, and can choose the wrong order."], "caution": "Some of these results are doubtful; see the notes after them.", "values": {"sites": {"Ba": {"Vzz_1e21_V_per_m2": 6.29, "asymmetry": 0.41, "Vzz_axis": "along ⟨100⟩", "isotope": "137Ba", "quadrupole_coupling_size_MHz": 35.9, "highest_NQR_line_MHz": 18.5}, "Pd": {"Vzz_1e21_V_per_m2": 7.64, "asymmetry": 0.47, "isotope": "105Pd", "quadrupole_coupling_size_MHz": 122, "highest_NQR_line_MHz": 35.1}, "Sb": {"Vzz_1e21_V_per_m2": 0.48, "asymmetry": 0.0, "isotope": "121Sb", "quadrupole_coupling_size_MHz": 6.28, "highest_NQR_line_MHz": 1.88}}}, "structure": {"cell": {"a": 11.378}, "sites": [["Ba", "24g", 0, 0.1803, 0.3094], ["Pd", "12e", 0.1209, 0, 0.5], ["Sb", "2a", 0, 0, 0]], "relaxed_in": "r²SCAN", "starting_structure": "a calculated one from the Alexandria database"}, "ground_state": {"method": "r²SCAN", "program": "our DFT code", "energy_above_hull_meV_per_atom": 47, "magnetic_order": "ferromagnetic"}, "notes_on_the_results": {"notes": ["The gradient at Pd is what is left of large parts that cancel. In our repeats of gradients over 0.3 × 10²¹ V/m² that passed our other checks, our DFT code's and VASP's sizes differed by over a quarter at 3 of 36 sites of Pd.", "At Pd and Sb, a coarser mesh of k-points may change the gradient by up to a quarter, or by 0.04 × 10²¹ V/m² where it is small.", "The gradients are those of the magnetic state, whose order, uneven filling of the orbitals or slight distortion can give a site a gradient or an asymmetry that the structure's symmetry forbids. Where it makes a site's atoms differ, the largest is given. Vzz runs from +6.04 to +6.29 at Ba. An NQR line leaves out the hyperfine field of that order, which would split it.", "The remaining notes are on the crystal's structure and ground state.", "In its magnetic order, a distortion strains the crystal by up to 0.2% and shifts atoms by up to 0.03 Å, which is averaged out in the structure that is given."]}, "run_times": {"this_property": ["Our DFT code, r²SCAN single point with electric field gradients (19 atoms, 256 k-points, spin-polarised): 5.5 min on 16 vCPUs (Intel Xeon).", "Our DFT code, r²SCAN single point with electric field gradients on a coarser k-mesh as a check (19 atoms, 5×5×5 k-mesh, spin-polarised): 52 s on 16 vCPUs (Intel Xeon).", "Together these used 1.7 vCPU-hours."]}}